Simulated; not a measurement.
{"formula": "GaTeF", "space_group": "Pnnm", "property": "band gap", "method": {"name": "HSE06, without phonons or spin–orbit coupling, but for the values that name the coupling", "program": "dft", "known_error": "In our tests on 150 semiconductors to which it gave 1 to 4 eV, HSE06 missed the measured gap by 0.3 eV on average, and was up to about 1 eV too narrow in ionic ones."}, "notes": ["HSE06's band edges were sought on its k-mesh, at points where the ground state's bands lie at or near their edges, and where its own levels pointed to a narrower gap. So a place that symmetry doesn't fix is usually taken from those bands, and is only rough.", "The change that spin–orbit coupling makes to the gap is from HSE06 made self-consistent with it.", "In our tests on 16 gaps under 4 eV, HSE06 with the coupling was 0.2 eV narrower than measured on average, and it can be 1 eV narrower in an ionic crystal.", "Coordinates of k are in the reciprocal axes of the conventional cell."], "structure": {"cell": {"a": 5.364, "b": 12.449, "c": 4.113}, "sites": [["Ga", "4g", -0.0107, 0.1763, 0], ["Te", "4g", 0.2008, 0.3667, 0], ["F", "4g", 0.2329, 0.0777, 0]], "relaxed_in": "r²SCAN+rVV10", "starting_structure": "a calculated one from the Open Quantum Materials Database"}, "values": {"band_gap_eV": 2.94, "gap_type": "indirect", "valence_top_at": "Γ", "conduction_bottom_at": "near k = (0.23, 0, 0)", "least_direct_gap_eV": 3.05, "least_direct_gap_at": "near k = (0.14, 0, 0)", "band_gap_with_spin_orbit_eV": 2.68, "least_direct_gap_with_spin_orbit_eV": 2.79}, "ground_state": {"method": "r²SCAN+rVV10", "program": "dft", "energy_above_hull_meV_per_atom": 98, "band_gap_eV": 2.42, "band_gap_with_spin_orbit_eV": 2.18, "magnetic_order": "none"}, "notes_on_the_results": {"notes": ["At their nearest, the two edges' k-points lie 0.27 Å⁻¹ apart."]}, "run_times": {"this_property": ["HSE06 single point with band energies, 2 runs (12 atoms): 11 s (18 k-points, bands at 3 k-points) and 19 s (36 k-points, bands at 5 k-points) on 16 vCPUs (AMD EPYC).", "HSE06+SOC single point with band energies (12 atoms, 18 k-points, bands at 3 k-points): 77 s on 16 vCPUs (AMD EPYC).", "Together these used 29 vCPU-minutes."]}}